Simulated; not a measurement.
{"material": "amorphous B₆₈H₃₂ at 1.877 g/cm³", "family": "covalent amorphous films", "design": {"base": "B", "second": "H", "second_percent": 32, "third": null, "third_percent": 0, "fourth": null, "fourth_percent": 0, "packing": 92}, "nominal_atomic_percent": {"B": 68.0, "H": 32.0}, "method": "One cell of this glass, which learned potentials quenched from the melt and DFT then relaxed. One cell's values scatter about the glass's. Springs hindered gas molecules from forming while it was hot, and where there is Si they also hinder any O from bonding to C or H. The density is an input. So fast a quench leaves far more dangling bonds than a real film has, and the composition may really crystallise or unmix. VASP then calculated the cells in r²SCAN+rVV10 at one k-point, without spin. A cell counts as relaxed if no force is over 0.15 eV/Å. A learned potential proposes how the ions follow a strain or a field, and directions in which it slides are pinned. That can leave one cell's modulus a fifth too high. The moduli are Voigt's averages, an upper bound. Neighbours are counted within 0.4 Å of the sum of their covalent radii but not across four-membered rings, and their means are over the atoms other than hydrogen. The mean bond length averages each kind of bond's median, and leaves out bonds to hydrogen. The formation energy is from the elements' crystals and molecules, whose runs had their own cutoff and k-meshes, with no correction. The electrons' responses are plain r²SCAN's. The spectrum is of independent electrons on a finer mesh, with the empty bands raised by HSE06's shift. The index is at 633 nm, from ε∞ in a finite field, with that spectrum's dispersion. A defect's absorption can pull a cell's index below √ε∞.", "check_against_measurements": {"summary": "Against measurements on deposited films, at their measured densities, this method's mean error, and its root-mean-square error in a change, were: Young's modulus 15% high and 31% (9 cases, and 4 with no value); index 31% high and 76% (10 cases, and 7 with no value); dielectric constant κ 4% low and 23% (13 cases, and 1 with no value). Over amorphous materials of all sorts, they were 1% high and 2% for 50 bond lengths, and 1% high and 13% for 53 coordination numbers. The index did no better than predicting no change. No formation energy or thermal conductivity was compared.", "properties": {"Young's modulus": {"bar": "missed, with an error in a change of 31%, against a bar of 22% and 143% for predicting no change", "least_change_taken_as_resolved": "37%"}, "dielectric constant κ": {"bar": "missed, with an error in a change of 23%, against a bar of 15% and 40% for predicting no change", "least_change_taken_as_resolved": "27%"}, "mean bond length": {"bar": "missed, with an error in a change of 2.7% among films, against a bar of 2% and 22% for predicting no change", "least_change_taken_as_resolved": "4%"}, "mean coordination number": {"bar": "missed, with an error in a change of 13% (15% among films), against a bar of 10% and 69% for predicting no change", "least_change_taken_as_resolved": "17%"}}, "failed": {"refractive index": "an error in a change of 76%, against a bar of 3.5% and 18% for predicting no change"}}, "atoms_in_the_cell": {"B": 87, "H": 41}, "density_g_per_cm3": 1.877, "youngs_modulus_gpa": 192.695, "mean_coordination": 6.207, "mean_bond_length_angstrom": 1.777, "formation_energy_ev_per_atom": 0.085, "pressure_gpa": 6.4, "bulk_modulus_gpa": 115.73, "shear_modulus_gpa": 78.812, "hse06_gap_between_levels_at_gamma_ev": 0.601, "failures": ["It gave no response to a field. Its ε∞ was very uneven or far too large, as a level in the gap can make it, and is left out."], "structure_from_the_learned_potential": {"cubic_cell_side_angstrom": 9.541, "positions_angstrom": {"B": [[1.589, 9.394, 0.047], [7.713, 0.397, 3.837], [6.308, 3.867, 1.023], [7.21, 7.255, 0.117], [5.579, 7.266, 0.794], [2.462, 1.001, 1.165], [8.604, 3.053, 1.398], [5.083, 7.521, 5.347], [7.182, 0.456, 1.017], [3.22, 3.496, 4.73], [0.27, 5.367, 6.764], [5.534, 2.701, 2.142], [4.023, 8.024, 0.988], [8.998, 2.503, 9.389], [5.202, 2.579, 0.468], [8.861, 1.285, 1.114], [3.276, 9.239, 0.039], [3.708, 2.287, 7.247], [0.613, 6.829, 5.831], [0.728, 0.426, 1.418], [3.629, 6.667, 5.911], [8.926, 3.352, 3.046], [8.246, 1.748, 2.606], [1.954, 2.651, 7.165], [0.659, 8.332, 1.003], [5.556, 7.752, 2.442], [7.849, 5.61, 9.212], [8.253, 6.28, 1.225], [2.127, 7.517, 6.694], [3.267, 0.643, 2.783], [7.172, 3.22, 2.541], [0.476, 4.086, 1.906], [1.708, 3.455, 5.661], [2.236, 7.409, 3.365], [3.925, 5.502, 2.056], [6.086, 0.343, 4.032], [4.453, 4.458, 5.571], [0.041, 4.883, 3.515], [3.755, 8.457, 2.754], [7.679, 2.506, 8.309], [6.121, 8.394, 6.465], [8.84, 7.747, 5.236], [6.935, 8.327, 1.442], [4.646, 3.734, 7.124], [3.035, 6.924, 1.883], [7.033, 7.061, 5.651], [8.845, 8.591, 3.713], [1.579, 0.782, 2.804], [1.329, 7.079, 1.916], [5.457, 6.003, 2.8], [6.118, 7.071, 4.006], [8.271, 5.921, 2.918], [7.773, 3.84, 9.48], [2.701, 5.002, 5.434], [6.85, 5.09, 2.333], [4.133, 0.204, 1.411], [0.225, 5.797, 1.98], [6.309, 1.389, 9.124], [2.231, 7.712, 0.377], [0.623, 6.903, 7.543], [2.294, 9.068, 3.697], [7.856, 7.141, 3.97], [6.547, 1.474, 2.796], [7.009, 8.442, 3.19], [5.572, 1.101, 1.322], [2.031, 6.809, 8.523], [3.574, 5.105, 6.98], [9.486, 5.203, 0.325], [1.812, 4.466, 7.117], [6.055, 6.003, 9.322], [5.157, 9.31, 5.379], [6.911, 0.367, 5.62], [0.93, 5.382, 4.952], [2.166, 6.609, 4.901], [5.48, 5.393, 1.265], [0.973, 5.412, 8.417], [7.794, 8.557, 6.328], [4.465, 2.761, 5.73], [2.742, 5.25, 8.468], [5.087, 8.492, 3.909], [7.745, 4.409, 3.708], [3.472, 6.686, 7.631], [8.082, 1.024, 9.164], [6.263, 3.198, 8.875], [8.709, 9.508, 5.228], [2.843, 2.142, 5.764], [0.748, 8.661, 2.776]], "H": [[2.508, 2.123, 0.788], [5.735, 0.706, 8.355], [8.798, 4.756, 6.693], [5.745, 3.871, 7.817], [4.328, 7.341, 8.081], [3.712, 9.432, 8.51], [2.219, 8.702, 6.672], [9.21, 8.005, 0.458], [0.671, 3.102, 5.218], [4.679, 3.114, 2.817], [2.49, 1.128, 5.322], [2.296, 9.221, 4.853], [4.087, 2.815, 0.189], [7.344, 4.403, 4.817], [1.125, 1.892, 7.499], [8.194, 8.636, 7.42], [5.583, 5.798, 8.279], [7.866, 2.599, 7.151], [4.069, 1.294, 7.742], [3.335, 4.485, 2.124], [3.1, 3.381, 3.574], [7.551, 7.928, 8.761], [4.363, 5.557, 3.346], [9.142, 2.182, 3.571], [4.234, 0.33, 5.814], [3.192, 4.72, 9.426], [5.796, 8.41, 7.597], [9.424, 7.689, 7.998], [1.517, 3.578, 1.679], [0.015, 0.708, 5.608], [2.835, 2.808, 8.113], [0.539, 2.756, 9.035], [7.1, 6.03, 6.233], [1.185, 0.152, 8.519], [3.836, 1.43, 3.429], [5.372, 2.211, 5.239], [5.341, 5.008, 5.049], [8.091, 5.834, 8.083], [1.241, 1.691, 3.469], [6.905, 1.397, 6.182], [8.503, 0.164, 8.49]]}}, "structure_relaxed_by_dft": {"cubic_cell_side_angstrom": 9.541, "positions_angstrom": {"B": [[1.532, 9.292, 0.022], [7.642, 0.442, 3.874], [6.301, 3.962, 1.015], [7.161, 7.292, 0.083], [5.592, 7.262, 0.813], [2.43, 0.955, 1.134], [8.694, 3.014, 1.41], [5.052, 7.546, 5.367], [7.139, 0.464, 1.042], [3.19, 3.506, 4.7], [0.249, 5.35, 6.705], [5.582, 2.745, 2.164], [4.05, 8.011, 0.99], [9.049, 2.466, 9.405], [5.218, 2.655, 0.491], [8.873, 1.265, 1.126], [3.224, 9.191, 0.014], [3.725, 2.267, 7.223], [0.594, 6.86, 5.834], [0.675, 0.345, 1.428], [3.601, 6.678, 5.923], [8.952, 3.359, 3.04], [8.255, 1.753, 2.629], [1.945, 2.618, 7.148], [0.632, 8.252, 1.071], [5.565, 7.676, 2.493], [7.868, 5.682, 9.183], [8.511, 6.606, 1.047], [2.109, 7.508, 6.718], [3.262, 0.651, 2.762], [7.226, 3.282, 2.483], [0.541, 4.087, 1.922], [1.687, 3.428, 5.646], [2.239, 7.353, 3.4], [3.921, 5.487, 2.097], [6.058, 0.343, 4.021], [4.449, 4.439, 5.559], [0.04, 4.921, 3.5], [3.794, 8.454, 2.714], [7.72, 2.496, 8.337], [6.092, 8.43, 6.478], [8.84, 7.784, 5.251], [6.9, 8.349, 1.452], [4.625, 3.689, 7.08], [3.045, 6.889, 1.852], [7.027, 7.088, 5.659], [8.844, 8.623, 3.739], [1.589, 0.762, 2.788], [1.36, 7.011, 1.929], [5.387, 5.948, 2.944], [6.13, 7.057, 4.053], [8.294, 5.995, 2.885], [7.891, 3.87, 0.008], [2.686, 4.991, 5.463], [6.729, 5.066, 2.543], [4.135, 0.191, 1.377], [0.236, 5.764, 1.947], [6.336, 1.469, 9.109], [2.204, 7.641, 0.38], [0.593, 6.894, 7.54], [2.328, 9.03, 3.673], [7.852, 7.173, 3.964], [6.566, 1.423, 2.738], [6.978, 8.467, 3.199], [5.549, 1.139, 1.3], [1.99, 6.759, 8.521], [3.568, 5.064, 6.989], [9.438, 5.151, 0.231], [1.805, 4.404, 7.126], [6.032, 6.039, 9.348], [5.095, 9.311, 5.355], [6.879, 0.408, 5.624], [0.904, 5.391, 4.951], [2.155, 6.584, 4.903], [5.543, 5.494, 1.357], [0.948, 5.362, 8.366], [7.762, 8.603, 6.352], [4.465, 2.739, 5.652], [2.726, 5.228, 8.463], [5.054, 8.47, 3.908], [7.816, 4.467, 3.695], [3.453, 6.667, 7.643], [8.082, 1.012, 9.189], [6.333, 3.283, 8.886], [8.705, 9.535, 5.249], [2.844, 2.13, 5.736], [0.72, 8.663, 2.799]], "H": [[2.455, 2.061, 0.72], [5.768, 0.814, 8.317], [8.765, 4.75, 6.674], [5.795, 3.867, 7.837], [4.31, 7.311, 8.116], [3.629, 9.354, 8.465], [2.213, 8.694, 6.69], [9.125, 7.812, 0.544], [0.643, 3.117, 5.182], [4.773, 3.159, 2.903], [2.482, 1.137, 5.252], [2.363, 9.112, 4.841], [4.109, 2.884, 0.182], [7.408, 4.421, 4.81], [1.105, 1.84, 7.429], [8.169, 8.708, 7.429], [5.52, 5.747, 8.344], [7.938, 2.582, 7.18], [4.085, 1.282, 7.736], [3.43, 4.418, 2.024], [3.049, 3.396, 3.539], [7.505, 7.927, 8.702], [4.239, 5.522, 3.405], [9.131, 2.229, 3.621], [4.179, 0.349, 5.769], [3.176, 4.693, 9.419], [5.744, 8.473, 7.604], [9.341, 7.628, 8.001], [1.592, 3.605, 1.683], [0.001, 0.756, 5.614], [2.797, 2.819, 8.079], [0.595, 2.685, 9.037], [7.091, 6.058, 6.245], [1.113, 0.039, 8.5], [3.827, 1.462, 3.391], [5.32, 2.196, 5.056], [5.316, 5.046, 5.06], [7.988, 5.777, 8.018], [1.239, 1.685, 3.433], [6.827, 1.442, 6.18], [8.523, 0.144, 8.546]]}}, "run_times": ["melt and quenches on learned NEPs in LAMMPS, and an anneal on PET-MAD-S 1.6, 6 runs (128 atoms): 6,451 to 11,211 s each on 4 vCPUs (AMD EPYC).", "r²SCAN+rVV10 relaxation in VASP, 3 runs (128 atoms): 349 to 990 s each on 16 vCPUs (AMD EPYC, Intel Xeon).", "r²SCAN response to a field in VASP, 2 runs (128 atoms): 824 to 919 s each on 16 vCPUs (AMD EPYC).", "r²SCAN+rVV10 force constants in VASP, 2 runs (128 atoms): 437 to 545 s each on 16 vCPUs (AMD EPYC, Intel Xeon).", "r²SCAN+rVV10 elastic constants in VASP, 3 runs (128 atoms): 683 to 773 s each on 16 vCPUs (AMD EPYC, Intel Xeon).", "HSE06 levels in VASP, 2 runs (128 atoms): 49 to 61 s each on 16 vCPUs (Intel Xeon).", "r²SCAN optical spectrum in VASP, 2 runs (128 atoms): 219 to 251 s each on 16 vCPUs (AMD EPYC)."]}